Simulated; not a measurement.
{"material": "amorphous Si₀.₉Ta₀.₁O₁.₇₆N₀.₂ on 4H-SiC", "family": "amorphous insulators on GaN and silicon carbide", "design": {"channel": "4H-SiC", "host": "Si", "guest": "Ta", "share": 0.1, "nitrogen": 0.1}, "what": "one periodic stack of amorphous Si₀.₉Ta₀.₁O₁.₇₆N₀.₂ and 4H-SiC(0001), with two interfaces", "formula": "Ta4C120H24N8O76Si153", "method": "Quenched from the melt with the learned potential PET-MAD, and partly relaxed in r²SCAN with the channel's inner planes held. The barriers use this stack's line-up, HSE06 edges for the channel, and dielectric-dependent PBE0 edges for the vibrating glass. The channel is two mirrored halves, whose backs are capped with hydrogen and face each other across a gap.", "check_against_measurements": {"summary": "Barriers for holes were compared with 18 photoemission values from three groups, mostly of simple oxides on GaN. A change of insulator within one group's values was 0.63 eV off, against 1.03 eV for predicting no change, but among the metal oxides alone it was hardly better than predicting no change. Barriers for electrons failed the same check (1.6 eV off, no better than no change), and oxynitrides, the interface's own dipole and the other properties are unchecked.", "properties": {"barrier for holes": {"bar": "missed, with an error in a change of 0.63 eV, where 0.5 was allowed and predicting no change gives 1.03", "least_change_taken_as_resolved": "0.65 eV"}}, "failed": {"barrier for electrons": "an error in a change of 1.63 eV, against a bar of 0.50 and 1.60 for predicting no change"}}, "known_limit": "Against 12 measured cases on GaN and SiC, ten of this method's conduction edges were within about 0.8 eV, as often high as low. MgO's was about 3 eV too low, and that of an oxide of Al and Ti 1.5 eV too high. So a change in the barrier for electrons between insulators was no better than predicting none.", "caveats": ["By our own rule, a cell is partly crystallised if its cations' strongest Bragg peak is over half a perfect crystal's. Glassy ones have 0.15 to 0.4 of it, and some lie between.", "The hybrid's gaps of these glasses can miss those of real films by about 2 eV either way. Silica's is 9.9 eV against a measured 8.9 (Afanas'ev and Stesmans, 2000), and MgO's barriers on GaN are 2.3 eV for holes and 0.1 for electrons, against a measured 1.2 and 2.8 (Supardan and colleagues, 2019)."], "against_photoemission": "This very pair wasn't compared. In the check's SiO₂ on 4H-SiC, the insulator's conduction edge over the channel's valence edge is 0.13 eV above one group's measured value, and the barrier for holes is 0.88 eV above one group's measured value. Nitrogen moves the valence edge, and this design may miss by another amount.", "quench_ps": 13.8, "partly_crystallised": false, "strongest_bragg_peak_of_the_cations": 0.247, "barriers_ev": {"electrons": 2.272, "holes": 2.602}, "r2scan_gap_at_one_k_point_ev": 2.521, "largest_force_left_ev_angstrom": 0.067, "structure_from_learned_potential": {"lattice_angstrom": [[9.228, 5.328, 0.0], [-9.228, 5.328, 0.0], [0.0, 0.0, 45.926]], "sites_fractional": [["Si", 0.0017, 0.4927, 0.601], ["Si", 0.1609, 0.8339, 0.5945], ["Si", 0.9988, 0.0038, 0.5946], ["Si", 0.1689, 0.3339, 0.5988], ["Si", 0.3291, 0.6706, 0.5951], ["Si", 0.3315, 0.169, 0.6007], ["Si", 0.5029, 0.5118, 0.5991], ["Si", 0.6667, 0.8359, 0.5959], ["Si", 0.4986, 0.001, 0.595], ["Si", 0.6647, 0.3322, 0.5971], ["Si", 0.8356, 0.673, 0.5966], ["Si", 0.8281, 0.166, 0.5968], ["C", 0.1592, 0.6634, 0.5832], ["C", 0.3315, 0.0025, 0.5837], ["C", 0.1684, 0.1699, 0.5837], ["C", 0.333, 0.5023, 0.5842], ["C", 0.4991, 0.8342, 0.5822], ["C", 0.499, 0.3386, 0.5858], ["C", 0.6678, 0.6691, 0.5829], ["C", 0.8314, 0.0026, 0.5828], ["C", 0.6654, 0.1683, 0.5815], ["C", 0.8359, 0.5012, 0.5861], ["C", 0.9971, 0.8363, 0.5807], ["C", 0.0003, 0.3309, 0.5846], ["Si", 0.1641, 0.6649, 0.542], ["Si", 0.3331, 0.0014, 0.5422], ["Si", 0.1677, 0.1677, 0.5424], ["Si", 0.3333, 0.4997, 0.5425], ["Si", 0.4998, 0.8334, 0.5415], ["Si", 0.4994, 0.3344, 0.5432], ["Si", 0.6667, 0.6666, 0.5419], ["Si", 0.8328, 0.0006, 0.5417], ["Si", 0.6666, 0.1671, 0.5414], ["Si", 0.8346, 0.5003, 0.5431], ["Si", 0.9992, 0.8337, 0.5409], ["Si", 0.0002, 0.3331, 0.5427], ["C", 0.1667, 0.5, 0.5283], ["C", 0.3333, 0.8333, 0.5283], ["C", 0.1667, 1.0, 0.5283], ["C", 0.3333, 0.3333, 0.5283], ["C", 0.5, 0.6667, 0.5283], ["C", 0.5, 0.1667, 0.5283], ["C", 0.6667, 0.5, 0.5283], ["C", 0.8333, 0.8333, 0.5283], ["C", 0.6667, 1.0, 0.5283], ["C", 0.8333, 0.3333, 0.5283], ["C", 0.0, 0.6667, 0.5283], ["C", 0.0, 0.1667, 0.5283], ["Si", 0.1667, 0.5, 0.4871], ["Si", 0.3333, 0.8333, 0.4871], ["Si", 0.1667, 1.0, 0.4871], ["Si", 0.3333, 0.3333, 0.4871], ["Si", 0.5, 0.6667, 0.4871], ["Si", 0.5, 0.1667, 0.4871], ["Si", 0.6667, 0.5, 0.4871], ["Si", 0.8333, 0.8333, 0.4871], ["Si", 0.6667, 1.0, 0.4871], ["Si", 0.8333, 0.3333, 0.4871], ["Si", 0.0, 0.6667, 0.4871], ["Si", 0.0, 0.1667, 0.4871], ["C", 0.1667, 0.6667, 0.4733], ["C", 0.3333, 0.0, 0.4733], ["C", 0.1667, 0.1667, 0.4733], ["C", 0.3333, 0.5, 0.4733], ["C", 0.5, 0.8333, 0.4733], ["C", 0.5, 0.3333, 0.4733], ["C", 0.6667, 0.6667, 0.4733], ["C", 0.8333, 0.0, 0.4733], ["C", 0.6667, 0.1667, 0.4733], ["C", 0.8333, 0.5, 0.4733], ["C", 0.0, 0.8333, 0.4733], ["C", 0.0, 0.3333, 0.4733], ["Si", 0.1667, 0.6667, 0.4322], ["Si", 0.3333, 0.0, 0.4322], ["Si", 0.1667, 0.1667, 0.4322], ["Si", 0.3333, 0.5, 0.4322], ["Si", 0.5, 0.8333, 0.4322], ["Si", 0.5, 0.3333, 0.4322], ["Si", 0.6667, 0.6667, 0.4322], ["Si", 0.8333, 0.0, 0.4322], ["Si", 0.6667, 0.1667, 0.4322], ["Si", 0.8333, 0.5, 0.4322], ["Si", 0.0, 0.8333, 0.4322], ["Si", 0.0, 0.3333, 0.4322], ["C", 1.0, 0.5, 0.4186], ["C", 0.1667, 0.8333, 0.4186], ["C", 0.0, 0.0, 0.4186], ["C", 0.1667, 0.3333, 0.4186], ["C", 0.3333, 0.6667, 0.4186], ["C", 0.3333, 0.1667, 0.4186], ["C", 0.5, 0.5, 0.4186], ["C", 0.6667, 0.8333, 0.4186], ["C", 0.5, 1.0, 0.4186], ["C", 0.6667, 0.3333, 0.4186], ["C", 0.8333, 0.6667, 0.4186], ["C", 0.8333, 0.1667, 0.4186], ["Si", 1.0, 0.5, 0.3774], ["Si", 0.1667, 0.8333, 0.3774], ["Si", 0.0, 0.0, 0.3774], ["Si", 0.1667, 0.3333, 0.3774], ["Si", 0.3333, 0.6667, 0.3774], ["Si", 0.3333, 0.1667, 0.3774], ["Si", 0.5, 0.5, 0.3774], ["Si", 0.6667, 0.8333, 0.3774], ["Si", 0.5, 1.0, 0.3774], ["Si", 0.6667, 0.3333, 0.3774], ["Si", 0.8333, 0.6667, 0.3774], ["Si", 0.8333, 0.1667, 0.3774], ["C", 0.1667, 0.6667, 0.3637], ["C", 0.3333, 0.0, 0.3637], ["C", 0.1667, 0.1667, 0.3637], ["C", 0.3333, 0.5, 0.3637], ["C", 0.5, 0.8333, 0.3637], ["C", 0.5, 0.3333, 0.3637], ["C", 0.6667, 0.6667, 0.3637], ["C", 0.8333, 0.0, 0.3637], ["C", 0.6667, 0.1667, 0.3637], ["C", 0.8333, 0.5, 0.3637], ["C", 0.0, 0.8333, 0.3637], ["C", 0.0, 0.3333, 0.3637], ["H", 0.1667, 0.6667, 0.3404], ["H", 0.3333, 0.0, 0.3404], ["H", 0.1667, 0.1667, 0.3404], ["H", 0.3333, 0.5, 0.3404], ["H", 0.5, 0.8333, 0.3404], ["H", 0.5, 0.3333, 0.3404], ["H", 0.6667, 0.6667, 0.3404], ["H", 0.8333, 0.0, 0.3404], ["H", 0.6667, 0.1667, 0.3404], ["H", 0.8333, 0.5, 0.3404], ["H", 0.0, 0.8333, 0.3404], ["H", 0.0, 0.3333, 0.3404], ["Si", 0.0035, 0.5097, 0.9986], ["Si", 0.1772, 0.8343, 0.0014], ["Si", 0.0046, 0.0059, 0.9997], ["Si", 0.171, 0.3364, 0.0021], ["Si", 0.3284, 0.6639, 0.001], ["Si", 0.3337, 0.1673, 0.9996], ["Si", 0.5023, 0.5037, 0.0006], ["Si", 0.6682, 0.8337, 0.0012], ["Si", 0.4999, 0.0123, 0.9995], ["Si", 0.6761, 0.3368, 0.9989], ["Si", 0.833, 0.6677, 0.9996], ["Si", 0.8272, 0.1572, 0.9985], ["C", 0.1673, 0.6663, 0.0159], ["C", 0.3349, 0.0055, 0.0149], ["C", 0.1696, 0.1696, 0.0143], ["C", 0.336, 0.5009, 0.0151], ["C", 0.4996, 0.8386, 0.0117], ["C", 0.5041, 0.3346, 0.0117], ["C", 0.6681, 0.6675, 0.0148], ["C", 0.8363, 0.9995, 0.014], ["C", 0.6705, 0.1695, 0.0138], ["C", 0.8358, 0.5032, 0.0137], ["C", 0.0045, 0.8363, 0.0116], ["C", 0.9985, 0.3331, 0.0105], ["Si", 0.1664, 0.6663, 0.0556], ["Si", 0.3338, 0.0011, 0.0553], ["Si", 0.1674, 0.167, 0.0553], ["Si", 0.3338, 0.5001, 0.0556], ["Si", 0.4997, 0.8348, 0.0542], ["Si", 0.5011, 0.3334, 0.0542], ["Si", 0.6669, 0.6664, 0.0553], ["Si", 0.8341, 0.0, 0.0549], ["Si", 0.6676, 0.1673, 0.0547], ["Si", 0.8338, 0.5007, 0.0546], ["Si", 0.0006, 0.8337, 0.0541], ["Si", 0.9992, 0.3334, 0.0539], ["C", 0.1667, 0.5, 0.0684], ["C", 0.3333, 0.8333, 0.0684], ["C", 0.1667, 1.0, 0.0684], ["C", 0.3333, 0.3333, 0.0684], ["C", 0.5, 0.6667, 0.0684], ["C", 0.5, 0.1667, 0.0684], ["C", 0.6667, 0.5, 0.0684], ["C", 0.8333, 0.8333, 0.0684], ["C", 0.6667, 1.0, 0.0684], ["C", 0.8333, 0.3333, 0.0684], ["C", 0.0, 0.6667, 0.0684], ["C", 0.0, 0.1667, 0.0684], ["Si", 0.1667, 0.5, 0.1096], ["Si", 0.3333, 0.8333, 0.1096], ["Si", 0.1667, 1.0, 0.1096], ["Si", 0.3333, 0.3333, 0.1096], ["Si", 0.5, 0.6667, 0.1096], ["Si", 0.5, 0.1667, 0.1096], ["Si", 0.6667, 0.5, 0.1096], ["Si", 0.8333, 0.8333, 0.1096], ["Si", 0.6667, 1.0, 0.1096], ["Si", 0.8333, 0.3333, 0.1096], ["Si", 0.0, 0.6667, 0.1096], ["Si", 0.0, 0.1667, 0.1096], ["C", 0.1667, 0.6667, 0.1234], ["C", 0.3333, 0.0, 0.1234], ["C", 0.1667, 0.1667, 0.1234], ["C", 0.3333, 0.5, 0.1234], ["C", 0.5, 0.8333, 0.1234], ["C", 0.5, 0.3333, 0.1234], ["C", 0.6667, 0.6667, 0.1234], ["C", 0.8333, 0.0, 0.1234], ["C", 0.6667, 0.1667, 0.1234], ["C", 0.8333, 0.5, 0.1234], ["C", 0.0, 0.8333, 0.1234], ["C", 0.0, 0.3333, 0.1234], ["Si", 0.1667, 0.6667, 0.1645], ["Si", 0.3333, 0.0, 0.1645], ["Si", 0.1667, 0.1667, 0.1645], ["Si", 0.3333, 0.5, 0.1645], ["Si", 0.5, 0.8333, 0.1645], ["Si", 0.5, 0.3333, 0.1645], ["Si", 0.6667, 0.6667, 0.1645], ["Si", 0.8333, 0.0, 0.1645], ["Si", 0.6667, 0.1667, 0.1645], ["Si", 0.8333, 0.5, 0.1645], ["Si", 0.0, 0.8333, 0.1645], ["Si", 0.0, 0.3333, 0.1645], ["C", 1.0, 0.5, 0.1781], ["C", 0.1667, 0.8333, 0.1781], ["C", 0.0, 0.0, 0.1781], ["C", 0.1667, 0.3333, 0.1781], ["C", 0.3333, 0.6667, 0.1781], ["C", 0.3333, 0.1667, 0.1781], ["C", 0.5, 0.5, 0.1781], ["C", 0.6667, 0.8333, 0.1781], ["C", 0.5, 1.0, 0.1781], ["C", 0.6667, 0.3333, 0.1781], ["C", 0.8333, 0.6667, 0.1781], ["C", 0.8333, 0.1667, 0.1781], ["Si", 1.0, 0.5, 0.2193], ["Si", 0.1667, 0.8333, 0.2193], ["Si", 0.0, 0.0, 0.2193], ["Si", 0.1667, 0.3333, 0.2193], ["Si", 0.3333, 0.6667, 0.2193], ["Si", 0.3333, 0.1667, 0.2193], ["Si", 0.5, 0.5, 0.2193], ["Si", 0.6667, 0.8333, 0.2193], ["Si", 0.5, 1.0, 0.2193], ["Si", 0.6667, 0.3333, 0.2193], ["Si", 0.8333, 0.6667, 0.2193], ["Si", 0.8333, 0.1667, 0.2193], ["C", 0.1667, 0.6667, 0.233], ["C", 0.3333, 0.0, 0.233], ["C", 0.1667, 0.1667, 0.233], ["C", 0.3333, 0.5, 0.233], ["C", 0.5, 0.8333, 0.233], ["C", 0.5, 0.3333, 0.233], ["C", 0.6667, 0.6667, 0.233], ["C", 0.8333, 0.0, 0.233], ["C", 0.6667, 0.1667, 0.233], ["C", 0.8333, 0.5, 0.233], ["C", 0.0, 0.8333, 0.233], ["C", 0.0, 0.3333, 0.233], ["H", 0.1667, 0.6667, 0.2563], ["H", 0.3333, 0.0, 0.2563], ["H", 0.1667, 0.1667, 0.2563], ["H", 0.3333, 0.5, 0.2563], ["H", 0.5, 0.8333, 0.2563], ["H", 0.5, 0.3333, 0.2563], ["H", 0.6667, 0.6667, 0.2563], ["H", 0.8333, 0.0, 0.2563], ["H", 0.6667, 0.1667, 0.2563], ["H", 0.8333, 0.5, 0.2563], ["H", 0.0, 0.8333, 0.2563], ["H", 0.0, 0.3333, 0.2563], ["O", 0.8013, 0.1594, 0.6325], ["O", 0.5379, 0.7069, 0.7309], ["O", 0.1464, 0.8079, 0.7223], ["Si", 0.8627, 0.5022, 0.6982], ["O", 0.8293, 0.9867, 0.9154], ["N", 0.8157, 0.4936, 0.9141], ["Ta", 0.2622, 0.2654, 0.6654], ["Si", 0.4204, 0.1107, 0.9408], ["O", 0.6066, 0.4942, 0.7377], ["Si", 0.6528, 0.1554, 0.6444], ["O", 0.0508, 0.8908, 0.6763], ["N", 0.81, 0.6594, 0.9619], ["Si", 0.9148, 0.608, 0.9412], ["Si", 0.694, 0.7928, 0.7136], ["N", 0.2918, 0.625, 0.9651], ["O", 0.7428, 0.9614, 0.7133], ["O", 0.7821, 0.8333, 0.8143], ["Si", 0.3372, 0.5101, 0.9503], ["O", 0.9502, 0.1529, 0.7374], ["Si", 0.8872, 0.7646, 0.8068], ["N", 0.3219, 0.181, 0.6378], ["O", 0.8108, 0.644, 0.781], ["O", 0.0203, 0.5456, 0.8652], ["Si", 0.1717, 0.1727, 0.9484], ["O", 0.5136, 0.6486, 0.8368], ["Si", 0.9415, 0.2478, 0.7999], ["O", 0.3628, 0.094, 0.8635], ["N", 0.4985, 0.5285, 0.9629], ["O", 0.6672, 0.8349, 0.6313], ["O", 0.2237, 0.8337, 0.9678], ["O", 0.8706, 0.5458, 0.7325], ["Si", 0.178, 0.6912, 0.9458], ["O", 0.9847, 0.6369, 0.6802], ["Si", 0.3829, 0.5792, 0.813], ["O", 0.4568, 0.6934, 0.7873], ["O", 0.8529, 0.7066, 0.6322], ["O", 0.1661, 0.2036, 0.9143], ["O", 0.3377, 0.7664, 0.7515], ["O", 0.7054, 0.176, 0.7316], ["O", 0.903, 0.6858, 0.8354], ["O", 0.2847, 0.9832, 0.7613], ["O", 0.514, 0.0131, 0.6304], ["O", 0.2701, 0.8235, 0.6735], ["O", 0.7733, 0.217, 0.9183], ["O", 0.6818, 0.4635, 0.8643], ["Ta", 0.508, 0.275, 0.8747], ["Si", 0.7683, 0.0724, 0.7425], ["Si", 0.6481, 0.817, 0.8347], ["O", 0.1786, 0.3373, 0.635], ["O", 0.0753, 0.2255, 0.7971], ["O", 0.6766, 0.8187, 0.966], ["Si", 0.0922, 0.4619, 0.8491], ["O", 0.9582, 0.3459, 0.8272], ["Si", 0.048, 0.4195, 0.6698], ["O", 0.7009, 0.3409, 0.9636], ["O", 0.0103, 0.4619, 0.6366], ["O", 0.1345, 0.3696, 0.8718], ["O", 0.2725, 0.1629, 0.7935], ["O", 0.3759, 0.3488, 0.8753], ["O", 0.3153, 0.6826, 0.6295], ["O", 0.5702, 0.9419, 0.9231], ["Si", 0.3024, 0.8836, 0.7378], ["Si", 0.7737, 0.8351, 0.8969], ["O", 0.9962, 0.9934, 0.6304], ["O", 0.0885, 0.3009, 0.6873], ["Si", 0.7399, 0.0585, 0.9305], ["O", 0.6346, 0.9392, 0.7623], ["O", 0.1986, 0.5587, 0.6793], ["O", 0.6514, 0.6994, 0.9163], ["O", 0.6906, 0.7214, 0.6817], ["Si", 0.5701, 0.1338, 0.7105], ["O", 0.0614, 0.7266, 0.9249], ["Ta", 0.4735, 0.0094, 0.8418], ["O", 0.5154, 0.5536, 0.6348], ["Ta", 0.872, 0.5991, 0.8738], ["O", 0.3455, 0.426, 0.7988], ["N", 0.5366, 0.2471, 0.9163], ["O", 0.2342, 0.559, 0.8285], ["O", 0.0268, 0.0454, 0.964], ["N", 0.0114, 0.5505, 0.9625], ["O", 0.1324, 0.8342, 0.6292], ["Si", 0.4951, 0.7803, 0.7569], ["O", 0.051, 0.8918, 0.7974], ["O", 0.7952, 0.1104, 0.9642], ["O", 0.1743, 0.1444, 0.7001], ["O", 0.4269, 0.8836, 0.8736], ["O", 0.591, 0.9306, 0.8269], ["Si", 0.4099, 0.88, 0.9085], ["O", 0.6627, 0.3047, 0.6323], ["Si", 0.2333, 0.281, 0.7816], ["Si", 0.1187, 0.7937, 0.688], ["O", 0.2883, 0.7207, 0.9175], ["O", 0.3405, 0.9789, 0.9185], ["O", 0.4385, 0.9745, 0.7168], ["O", 0.4732, 0.7374, 0.6728], ["O", 0.7075, 0.8586, 0.8676], ["O", 0.3151, 0.4818, 0.9161], ["Si", 0.5851, 0.7045, 0.6547], ["O", 0.8116, 0.1742, 0.7793], ["O", 0.7011, 0.4557, 0.6875], ["O", 0.908, 0.3818, 0.6902], ["O", 0.8098, 0.7653, 0.7321], ["N", 0.3152, 0.1586, 0.9611], ["Si", 0.775, 0.6124, 0.7466], ["O", 0.3225, 0.9561, 0.8144], ["O", 0.2019, 0.3353, 0.9645], ["O", 0.5005, 0.2359, 0.7158], ["O", 0.6171, 0.2005, 0.8497], ["O", 0.6294, 0.1421, 0.6782], ["O", 0.8841, 0.7753, 0.8891], ["Si", 0.0011, 0.8534, 0.643], ["Si", 0.7146, 0.3266, 0.9279], ["Si", 0.3152, 0.7068, 0.6638], ["O", 0.4281, 0.4038, 0.6878], ["Si", 0.225, 0.9933, 0.7924], ["O", 0.5014, 0.0642, 0.9656], ["Si", 0.6617, 0.6729, 0.9504], ["Si", 0.2455, 0.3498, 0.8929], ["O", 0.2172, 0.2994, 0.7468], ["Si", 0.0985, 0.2188, 0.7191], ["Si", 0.5556, 0.4019, 0.7071]]}, "structure_after_r2scan": {"lattice_angstrom": [[9.228, 5.328, 0.0], [-9.228, 5.328, 0.0], [0.0, 0.0, 45.926]], "sites_fractional": [["Si", 0.0012, 0.4921, 0.6002], ["Si", 0.1612, 0.8328, 0.5943], ["Si", 0.9984, 0.0023, 0.5946], ["Si", 0.1674, 0.3328, 0.5985], ["Si", 0.3292, 0.6698, 0.5948], ["Si", 0.3307, 0.1677, 0.6], ["Si", 0.5021, 0.5102, 0.5987], ["Si", 0.6661, 0.8343, 0.5957], ["Si", 0.4982, 0.9995, 0.5947], ["Si", 0.6641, 0.3308, 0.5972], ["Si", 0.8348, 0.6712, 0.5963], ["Si", 0.8279, 0.1649, 0.5964], ["C", 0.1597, 0.6631, 0.5829], ["C", 0.3313, 0.0013, 0.5835], ["C", 0.1673, 0.1688, 0.5835], ["C", 0.3322, 0.5013, 0.5842], ["C", 0.499, 0.8332, 0.5821], ["C", 0.4989, 0.3377, 0.5857], ["C", 0.6673, 0.6679, 0.5828], ["C", 0.8311, 0.0013, 0.5828], ["C", 0.6649, 0.1674, 0.5814], ["C", 0.835, 0.4999, 0.586], ["C", 0.9971, 0.8351, 0.5807], ["C", 0.9995, 0.3299, 0.5842], ["Si", 0.1642, 0.665, 0.5419], ["Si", 0.333, 0.0011, 0.5422], ["Si", 0.1673, 0.1675, 0.5423], ["Si", 0.3331, 0.4995, 0.5425], ["Si", 0.5, 0.8333, 0.5415], ["Si", 0.4995, 0.3342, 0.5431], ["Si", 0.6666, 0.6664, 0.5419], ["Si", 0.8328, 0.0003, 0.5417], ["Si", 0.6665, 0.1669, 0.5413], ["Si", 0.8343, 0.4999, 0.543], ["Si", 0.9991, 0.8335, 0.5409], ["Si", 0.0001, 0.3328, 0.5426], ["C", 0.1667, 0.5, 0.5283], ["C", 0.3333, 0.8333, 0.5283], ["C", 0.1667, 1.0, 0.5283], ["C", 0.3333, 0.3333, 0.5283], ["C", 0.5, 0.6667, 0.5283], ["C", 0.5, 0.1667, 0.5283], ["C", 0.6667, 0.5, 0.5283], ["C", 0.8333, 0.8333, 0.5283], ["C", 0.6667, 1.0, 0.5283], ["C", 0.8333, 0.3333, 0.5283], ["C", 0.0, 0.6667, 0.5283], ["C", 0.0, 0.1667, 0.5283], ["Si", 0.1667, 0.5, 0.4871], ["Si", 0.3333, 0.8333, 0.4871], ["Si", 0.1667, 1.0, 0.4871], ["Si", 0.3333, 0.3333, 0.4871], ["Si", 0.5, 0.6667, 0.4871], ["Si", 0.5, 0.1667, 0.4871], ["Si", 0.6667, 0.5, 0.4871], ["Si", 0.8333, 0.8333, 0.4871], ["Si", 0.6667, 1.0, 0.4871], ["Si", 0.8333, 0.3333, 0.4871], ["Si", 0.0, 0.6667, 0.4871], ["Si", 0.0, 0.1667, 0.4871], ["C", 0.1667, 0.6667, 0.4733], ["C", 0.3333, 0.0, 0.4733], ["C", 0.1667, 0.1667, 0.4733], ["C", 0.3333, 0.5, 0.4733], ["C", 0.5, 0.8333, 0.4733], ["C", 0.5, 0.3333, 0.4733], ["C", 0.6667, 0.6667, 0.4733], ["C", 0.8333, 0.0, 0.4733], ["C", 0.6667, 0.1667, 0.4733], ["C", 0.8333, 0.5, 0.4733], ["C", 0.0, 0.8333, 0.4733], ["C", 0.0, 0.3333, 0.4733], ["Si", 0.1667, 0.6667, 0.4322], ["Si", 0.3333, 0.0, 0.4322], ["Si", 0.1667, 0.1667, 0.4322], ["Si", 0.3333, 0.5, 0.4322], ["Si", 0.5, 0.8333, 0.4322], ["Si", 0.5, 0.3333, 0.4322], ["Si", 0.6667, 0.6667, 0.4322], ["Si", 0.8333, 0.0, 0.4322], ["Si", 0.6667, 0.1667, 0.4322], ["Si", 0.8333, 0.5, 0.4322], ["Si", 0.0, 0.8333, 0.4322], ["Si", 0.0, 0.3333, 0.4322], ["C", 1.0, 0.5, 0.4186], ["C", 0.1667, 0.8333, 0.4186], ["C", 0.0, 0.0, 0.4186], ["C", 0.1667, 0.3333, 0.4186], ["C", 0.3333, 0.6667, 0.4186], ["C", 0.3333, 0.1667, 0.4186], ["C", 0.5, 0.5, 0.4186], ["C", 0.6667, 0.8333, 0.4186], ["C", 0.5, 1.0, 0.4186], ["C", 0.6667, 0.3333, 0.4186], ["C", 0.8333, 0.6667, 0.4186], ["C", 0.8333, 0.1667, 0.4186], ["Si", 1.0, 0.5, 0.3774], ["Si", 0.1667, 0.8333, 0.3774], ["Si", 0.0, 0.0, 0.3774], ["Si", 0.1667, 0.3333, 0.3774], ["Si", 0.3333, 0.6667, 0.3774], ["Si", 0.3333, 0.1667, 0.3774], ["Si", 0.5, 0.5, 0.3774], ["Si", 0.6667, 0.8333, 0.3774], ["Si", 0.5, 1.0, 0.3774], ["Si", 0.6667, 0.3333, 0.3774], ["Si", 0.8333, 0.6667, 0.3774], ["Si", 0.8333, 0.1667, 0.3774], ["C", 0.1667, 0.6667, 0.3637], ["C", 0.3333, 0.0, 0.3637], ["C", 0.1667, 0.1667, 0.3637], ["C", 0.3333, 0.5, 0.3637], ["C", 0.5, 0.8333, 0.3637], ["C", 0.5, 0.3333, 0.3637], ["C", 0.6667, 0.6667, 0.3637], ["C", 0.8333, 0.0, 0.3637], ["C", 0.6667, 0.1667, 0.3637], ["C", 0.8333, 0.5, 0.3637], ["C", 0.0, 0.8333, 0.3637], ["C", 0.0, 0.3333, 0.3637], ["H", 0.1667, 0.6667, 0.3404], ["H", 0.3333, 0.0, 0.3404], ["H", 0.1667, 0.1667, 0.3404], ["H", 0.3333, 0.5, 0.3404], ["H", 0.5, 0.8333, 0.3404], ["H", 0.5, 0.3333, 0.3404], ["H", 0.6667, 0.6667, 0.3404], ["H", 0.8333, 0.0, 0.3404], ["H", 0.6667, 0.1667, 0.3404], ["H", 0.8333, 0.5, 0.3404], ["H", 0.0, 0.8333, 0.3404], ["H", 0.0, 0.3333, 0.3404], ["Si", 0.0018, 0.5061, 0.9987], ["Si", 0.1752, 0.8312, 0.001], ["Si", 0.0031, 0.0033, 0.9997], ["Si", 0.1693, 0.3333, 0.0021], ["Si", 0.327, 0.661, 0.0008], ["Si", 0.3327, 0.1639, 0.9996], ["Si", 0.5009, 0.501, 0.0006], ["Si", 0.6675, 0.8313, 0.0009], ["Si", 0.4987, 0.0083, 0.9995], ["Si", 0.6745, 0.3333, 0.9988], ["Si", 0.832, 0.665, 0.9995], ["Si", 0.8255, 0.1542, 0.9982], ["C", 0.166, 0.6639, 0.0158], ["C", 0.3335, 0.0019, 0.0147], ["C", 0.1687, 0.1672, 0.0143], ["C", 0.3344, 0.4981, 0.015], ["C", 0.4989, 0.8356, 0.0115], ["C", 0.5031, 0.3322, 0.0116], ["C", 0.6671, 0.6653, 0.0147], ["C", 0.8351, 0.9973, 0.0139], ["C", 0.6691, 0.1666, 0.0137], ["C", 0.8341, 0.5003, 0.0136], ["C", 0.0034, 0.834, 0.0114], ["C", 0.9973, 0.3302, 0.0103], ["Si", 0.1662, 0.6659, 0.0555], ["Si", 0.3335, 0.0005, 0.0552], ["Si", 0.1673, 0.1665, 0.0552], ["Si", 0.3336, 0.4997, 0.0555], ["Si", 0.4994, 0.8342, 0.0541], ["Si", 0.5009, 0.333, 0.0541], ["Si", 0.6668, 0.666, 0.0552], ["Si", 0.8338, 0.9996, 0.0548], ["Si", 0.6673, 0.1667, 0.0546], ["Si", 0.8335, 0.5001, 0.0545], ["Si", 0.0004, 0.8333, 0.0541], ["Si", 0.9988, 0.3327, 0.0538], ["C", 0.1667, 0.5, 0.0684], ["C", 0.3333, 0.8333, 0.0684], ["C", 0.1667, 1.0, 0.0684], ["C", 0.3333, 0.3333, 0.0684], ["C", 0.5, 0.6667, 0.0684], ["C", 0.5, 0.1667, 0.0684], ["C", 0.6667, 0.5, 0.0684], ["C", 0.8333, 0.8333, 0.0684], ["C", 0.6667, 1.0, 0.0684], ["C", 0.8333, 0.3333, 0.0684], ["C", 0.0, 0.6667, 0.0684], ["C", 0.0, 0.1667, 0.0684], ["Si", 0.1667, 0.5, 0.1096], ["Si", 0.3333, 0.8333, 0.1096], ["Si", 0.1667, 1.0, 0.1096], ["Si", 0.3333, 0.3333, 0.1096], ["Si", 0.5, 0.6667, 0.1096], ["Si", 0.5, 0.1667, 0.1096], ["Si", 0.6667, 0.5, 0.1096], ["Si", 0.8333, 0.8333, 0.1096], ["Si", 0.6667, 1.0, 0.1096], ["Si", 0.8333, 0.3333, 0.1096], ["Si", 0.0, 0.6667, 0.1096], ["Si", 0.0, 0.1667, 0.1096], ["C", 0.1667, 0.6667, 0.1234], ["C", 0.3333, 0.0, 0.1234], ["C", 0.1667, 0.1667, 0.1234], ["C", 0.3333, 0.5, 0.1234], ["C", 0.5, 0.8333, 0.1234], ["C", 0.5, 0.3333, 0.1234], ["C", 0.6667, 0.6667, 0.1234], ["C", 0.8333, 0.0, 0.1234], ["C", 0.6667, 0.1667, 0.1234], ["C", 0.8333, 0.5, 0.1234], ["C", 0.0, 0.8333, 0.1234], ["C", 0.0, 0.3333, 0.1234], ["Si", 0.1667, 0.6667, 0.1645], ["Si", 0.3333, 0.0, 0.1645], ["Si", 0.1667, 0.1667, 0.1645], ["Si", 0.3333, 0.5, 0.1645], ["Si", 0.5, 0.8333, 0.1645], ["Si", 0.5, 0.3333, 0.1645], ["Si", 0.6667, 0.6667, 0.1645], ["Si", 0.8333, 0.0, 0.1645], ["Si", 0.6667, 0.1667, 0.1645], ["Si", 0.8333, 0.5, 0.1645], ["Si", 0.0, 0.8333, 0.1645], ["Si", 0.0, 0.3333, 0.1645], ["C", 1.0, 0.5, 0.1781], ["C", 0.1667, 0.8333, 0.1781], ["C", 0.0, 0.0, 0.1781], ["C", 0.1667, 0.3333, 0.1781], ["C", 0.3333, 0.6667, 0.1781], ["C", 0.3333, 0.1667, 0.1781], ["C", 0.5, 0.5, 0.1781], ["C", 0.6667, 0.8333, 0.1781], ["C", 0.5, 1.0, 0.1781], ["C", 0.6667, 0.3333, 0.1781], ["C", 0.8333, 0.6667, 0.1781], ["C", 0.8333, 0.1667, 0.1781], ["Si", 1.0, 0.5, 0.2193], ["Si", 0.1667, 0.8333, 0.2193], ["Si", 0.0, 0.0, 0.2193], ["Si", 0.1667, 0.3333, 0.2193], ["Si", 0.3333, 0.6667, 0.2193], ["Si", 0.3333, 0.1667, 0.2193], ["Si", 0.5, 0.5, 0.2193], ["Si", 0.6667, 0.8333, 0.2193], ["Si", 0.5, 1.0, 0.2193], ["Si", 0.6667, 0.3333, 0.2193], ["Si", 0.8333, 0.6667, 0.2193], ["Si", 0.8333, 0.1667, 0.2193], ["C", 0.1667, 0.6667, 0.233], ["C", 0.3333, 0.0, 0.233], ["C", 0.1667, 0.1667, 0.233], ["C", 0.3333, 0.5, 0.233], ["C", 0.5, 0.8333, 0.233], ["C", 0.5, 0.3333, 0.233], ["C", 0.6667, 0.6667, 0.233], ["C", 0.8333, 0.0, 0.233], ["C", 0.6667, 0.1667, 0.233], ["C", 0.8333, 0.5, 0.233], ["C", 0.0, 0.8333, 0.233], ["C", 0.0, 0.3333, 0.233], ["H", 0.1667, 0.6667, 0.2563], ["H", 0.3333, 0.0, 0.2563], ["H", 0.1667, 0.1667, 0.2563], ["H", 0.3333, 0.5, 0.2563], ["H", 0.5, 0.8333, 0.2563], ["H", 0.5, 0.3333, 0.2563], ["H", 0.6667, 0.6667, 0.2563], ["H", 0.8333, 0.0, 0.2563], ["H", 0.6667, 0.1667, 0.2563], ["H", 0.8333, 0.5, 0.2563], ["H", 0.0, 0.8333, 0.2563], ["H", 0.0, 0.3333, 0.2563], ["O", 0.8017, 0.1582, 0.6322], ["O", 0.5369, 0.6942, 0.7309], ["O", 0.1437, 0.8005, 0.7221], ["Si", 0.8612, 0.4918, 0.6974], ["O", 0.8259, 0.98, 0.9147], ["N", 0.8121, 0.4847, 0.9141], ["Ta", 0.2605, 0.2609, 0.6652], ["Si", 0.4169, 0.1022, 0.9407], ["O", 0.6052, 0.4821, 0.7374], ["Si", 0.6531, 0.1525, 0.6442], ["O", 0.0455, 0.8822, 0.6763], ["N", 0.8076, 0.654, 0.9616], ["Si", 0.9111, 0.6001, 0.941], ["Si", 0.6925, 0.7812, 0.7136], ["N", 0.2875, 0.6188, 0.9648], ["O", 0.74, 0.9494, 0.7132], ["O", 0.7764, 0.8194, 0.8133], ["Si", 0.3355, 0.5056, 0.9501], ["O", 0.9471, 0.142, 0.7367], ["Si", 0.8823, 0.7512, 0.8063], ["N", 0.3199, 0.1799, 0.6373], ["O", 0.8078, 0.6301, 0.7806], ["O", 0.0203, 0.5369, 0.8649], ["Si", 0.1703, 0.1678, 0.9486], ["O", 0.5105, 0.6365, 0.8363], ["Si", 0.937, 0.2365, 0.8001], ["O", 0.3609, 0.0827, 0.8642], ["N", 0.4965, 0.5258, 0.9628], ["O", 0.6659, 0.8308, 0.6312], ["O", 0.2195, 0.8286, 0.9673], ["O", 0.8696, 0.5331, 0.732], ["Si", 0.1747, 0.6853, 0.9457], ["O", 0.9821, 0.6291, 0.6799], ["Si", 0.3796, 0.566, 0.8125], ["O", 0.4495, 0.682, 0.787], ["O", 0.8522, 0.7039, 0.6318], ["O", 0.1636, 0.1957, 0.9143], ["O", 0.3341, 0.7523, 0.7499], ["O", 0.7029, 0.1654, 0.7313], ["O", 0.8996, 0.6752, 0.8352], ["O", 0.285, 0.9706, 0.7615], ["O", 0.5141, 0.0111, 0.6301], ["O", 0.2659, 0.8169, 0.6733], ["O", 0.7686, 0.2079, 0.9176], ["O", 0.6844, 0.4529, 0.8642], ["Ta", 0.5055, 0.2651, 0.8746], ["Si", 0.7648, 0.061, 0.7423], ["Si", 0.6446, 0.805, 0.8342], ["O", 0.173, 0.3333, 0.6351], ["O", 0.0746, 0.2225, 0.796], ["O", 0.677, 0.8154, 0.9657], ["Si", 0.089, 0.4496, 0.8492], ["O", 0.9537, 0.3315, 0.8279], ["Si", 0.0487, 0.4127, 0.6682], ["O", 0.6995, 0.3345, 0.9635], ["O", 0.0107, 0.4617, 0.6357], ["O", 0.1309, 0.3579, 0.872], ["O", 0.2635, 0.1483, 0.7927], ["O", 0.3729, 0.3393, 0.8751], ["O", 0.3162, 0.6822, 0.6293], ["O", 0.5668, 0.9331, 0.9232], ["Si", 0.3006, 0.8726, 0.7373], ["Si", 0.7715, 0.8273, 0.8965], ["O", 0.9963, 0.9906, 0.6304], ["O", 0.0879, 0.2953, 0.6874], ["Si", 0.7367, 0.0507, 0.9304], ["O", 0.6304, 0.9273, 0.762], ["O", 0.1981, 0.5518, 0.6784], ["O", 0.649, 0.6931, 0.9161], ["O", 0.6875, 0.7127, 0.6814], ["Si", 0.568, 0.1237, 0.7101], ["O", 0.0573, 0.7171, 0.924], ["Ta", 0.4694, 0.9975, 0.8415], ["O", 0.5124, 0.5496, 0.6345], ["Ta", 0.8727, 0.5916, 0.8739], ["O", 0.3467, 0.4148, 0.7979], ["N", 0.5331, 0.2378, 0.9161], ["O", 0.2296, 0.543, 0.8281], ["O", 0.0244, 0.0425, 0.964], ["N", 0.0092, 0.5461, 0.9624], ["O", 0.1322, 0.8331, 0.629], ["Si", 0.4915, 0.7679, 0.7565], ["O", 0.0455, 0.8772, 0.7964], ["O", 0.7915, 0.1051, 0.9639], ["O", 0.1711, 0.1358, 0.6993], ["O", 0.4258, 0.8736, 0.8735], ["O", 0.5869, 0.9182, 0.8264], ["Si", 0.4068, 0.8715, 0.9084], ["O", 0.6604, 0.3007, 0.6323], ["Si", 0.2309, 0.2707, 0.7808], ["Si", 0.1143, 0.7861, 0.688], ["O", 0.2846, 0.7125, 0.9173], ["O", 0.3372, 0.9701, 0.9184], ["O", 0.4364, 0.9645, 0.7164], ["O", 0.4721, 0.7338, 0.6727], ["O", 0.7069, 0.8492, 0.8669], ["O", 0.3135, 0.4743, 0.916], ["Si", 0.5834, 0.7003, 0.6545], ["O", 0.8091, 0.1629, 0.7791], ["O", 0.6995, 0.4465, 0.687], ["O", 0.9068, 0.3733, 0.6883], ["O", 0.809, 0.7525, 0.7315], ["N", 0.3132, 0.1528, 0.9609], ["Si", 0.7736, 0.5994, 0.7461], ["O", 0.3152, 0.944, 0.8148], ["O", 0.2014, 0.331, 0.9644], ["O", 0.4977, 0.2253, 0.7148], ["O", 0.6108, 0.1895, 0.8486], ["O", 0.6299, 0.1341, 0.6781], ["O", 0.8821, 0.7678, 0.8889], ["Si", 0.9997, 0.8497, 0.6428], ["Si", 0.711, 0.3181, 0.9279], ["Si", 0.3141, 0.7026, 0.6636], ["O", 0.4276, 0.397, 0.6876], ["Si", 0.2195, 0.9797, 0.792], ["O", 0.4989, 0.0569, 0.9653], ["Si", 0.6601, 0.6684, 0.9503], ["Si", 0.2439, 0.3411, 0.893], ["O", 0.2151, 0.2903, 0.746], ["Si", 0.0954, 0.2105, 0.7185], ["Si", 0.554, 0.3921, 0.7067]]}, "definitions": "The barrier for holes is the channel's valence edge less the insulator's, and that for electrons is the insulator's conduction edge less the channel's. By our own rule, the glass's valence edge passes over one filled level for every 20 anions, which in oxides usually puts it 0.2 to 0.7 eV under the highest, and with nitrogen can put it further. Its conduction edge passes over up to as many empty levels that are spread over fewer than ten atoms.", "run_times": ["r²SCAN and HSE06 on the channel's crystal (8 atoms): 8 s on 16 vCPUs (Intel Xeon).", "melt, quench and vibrations of the glass with PET-MAD, 6 runs (115 atoms): 2,370 to 4,252 s each on 4 vCPUs (AMD EPYC).", "r²SCAN relaxation of the glass in the DFT code, 6 runs (115 atoms): 132 to 365 s each on 16 vCPUs (AMD EPYC, Intel Xeon).", "levels of the glass in the DFT code, once with HSE06 and twice with dielectric-dependent PBE0, 6 runs (115 atoms): 312 to 806 s each on 16 vCPUs (AMD EPYC, Intel Xeon).", "melt and quench of the insulator on the channel with PET-MAD, 10 runs (289 atoms): 1,207 to 1,641 s each on 16 vCPUs (AMD EPYC, Intel Xeon).", "r²SCAN relaxation of the stack in the DFT code, 10 runs (385 atoms): 187 to 499 s each on 16 vCPUs (AMD EPYC, Intel Xeon)."]}